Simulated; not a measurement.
{"formula": "In2SbP", "space_group": "I-42d", "property": "phonon spectrum", "method": {"name": "harmonic phonons by finite displacements in r²SCAN+rVV10", "program": "The DFT code for the forces and phonopy 4.13 for the interpolation, with our own scripts for the force constants and sums", "known_error": "In our tests of r²SCAN on insulators without moments, the highest optical frequency at Γ, without any longitudinal shift, was typically 1.3% from the measured one (91 crystals) and the entropy at 298 K 1.2% (62), with nine in ten within about 6 and 4%, but one soft polar mode was 30% too low."}, "notes": ["The force constants are from frozen waves at 4 distinct wavevectors, on a superlattice that is at least 12 Å across.", "The LO–TO splitting is from Born charges and ε∞ found by perturbation theory with r²SCAN.", "The optical frequencies at Γ are without the shift of the longitudinal modes.", "The sums over the modes are given whether or not the crystal survives to each temperature, and leave out anharmonicity and thermal expansion.", "An instability between the calculated wavevectors could be missed, as could a weak one to a uniform strain.", "The Debye temperature is that of a Debye spectrum with the same mean frequency, and can lie far from the usual one, which rests on the sound waves.", "The dispersion's lines are in the reciprocal axes of the conventional cell, and run from Γ up to the wave that doubles the primitive cell. A point with * is interpolated, which is least sure for the lowest branches, and can make a real mode imaginary. At ζ = 0 the longitudinal modes have their shift for that direction.", "Wavevectors q are in the reciprocal axes of the conventional cell.", "The values leave out spin–orbit coupling.", "The remaining notes are on the crystal's structure and ground state.", "With spin–orbit coupling a gap in r²SCAN+rVV10 is usually too narrow, so it needn't be nearer the real one than the gap without."], "caution": "The crystal's structure or ground state is in some doubt; see the notes after the results.", "values": {"has_imaginary_modes": false, "highest_frequency_cm-1": 327, "optical_frequencies_at_gamma_cm-1": [48, 48, 69, 69, 74, 77, 144, 144, 165, 165, 166, 168, 177, 181, 181, 288, 288, 307, 312, 315, 315], "highest_longitudinal_frequency_at_gamma_cm-1": 327, "frequencies_at_zone_boundary_cm-1": {"q = (1/2, 1/2, 0)": [40, 40, 41, 41, 50, 50, 72, 72, 123, 123, 148, 148, 173, 173, 175, 175, 181, 181, 297, 297, 302, 302, 318, 318], "q = (0, 0, 1)": [42, 42, 48, 48, 50, 50, 59, 59, 104, 104, 164, 164, 172, 172, 175, 175, 181, 181, 299, 299, 304, 304, 319, 319], "q = (1/2, 0, 1/2)": [45, 48, 54, 58, 61, 62, 75, 79, 103, 112, 133, 141, 168, 168, 175, 176, 180, 186, 296, 298, 310, 315, 316, 319]}, "dispersion_cm-1": {"(ζ, 0, 0)": {"ζ = 0": [0, 0, 0, 48, 48, 69, 69, 74, 77, 144, 144, 165, 166, 167, 168, 177, 181, 185, 288, 297, 307, 312, 315, 325], "ζ = 1/4*": [27, 33, 47, 51, 56, 66, 67, 73, 79, 137, 139, 158, 165, 169, 169, 175, 181, 186, 291, 298, 306, 314, 316, 323], "ζ = 1/2*": [45, 46, 50, 57, 60, 67, 74, 80, 99, 122, 123, 146, 162, 172, 175, 175, 180, 186, 298, 298, 306, 315, 317, 318], "ζ = 3/4*": [45, 48, 50, 53, 56, 58, 64, 69, 107, 108, 140, 155, 167, 175, 176, 179, 179, 183, 299, 303, 305, 305, 318, 318], "ζ = 1": [42, 42, 48, 48, 50, 50, 59, 59, 104, 104, 164, 164, 172, 172, 175, 175, 181, 181, 299, 299, 304, 304, 319, 319]}, "(ζ, ζ, 0)": {"ζ = 0": [0, 0, 0, 48, 48, 69, 69, 74, 77, 144, 144, 165, 166, 167, 168, 177, 181, 185, 288, 297, 307, 312, 315, 325], "ζ = 1/8*": [18, 23, 37, 49, 54, 66, 67, 74, 77, 141, 142, 162, 166, 168, 168, 176, 181, 185, 290, 298, 307, 311, 316, 324], "ζ = 1/4*": [32, 44, 47, 52, 56, 66, 69, 73, 79, 139, 142, 152, 165, 170, 172, 175, 181, 184, 292, 298, 306, 309, 318, 322], "ζ = 3/8*": [43, 43, 44, 50, 52, 54, 66, 74, 103, 139, 144, 146, 168, 173, 174, 175, 180, 182, 294, 298, 304, 305, 318, 318], "ζ = 1/2": [40, 40, 41, 41, 50, 50, 72, 72, 123, 123, 148, 148, 173, 173, 175, 175, 181, 181, 297, 297, 302, 302, 318, 318]}, "(0, 0, ζ)": {"ζ = 0": [0, 0, 0, 48, 48, 69, 69, 74, 77, 144, 144, 165, 165, 166, 168, 181, 181, 182, 288, 288, 312, 315, 315, 327], "ζ = 1/4*": [14, 14, 26, 49, 49, 68, 68, 71, 72, 147, 148, 157, 166, 166, 175, 181, 181, 182, 289, 289, 313, 314, 314, 326], "ζ = 1/2*": [27, 27, 49, 50, 50, 64, 64, 64, 65, 142, 154, 156, 167, 167, 179, 179, 179, 182, 292, 292, 311, 311, 314, 325], "ζ = 3/4*": [38, 38, 49, 49, 50, 55, 61, 61, 81, 125, 160, 163, 170, 170, 177, 177, 181, 181, 296, 296, 307, 307, 317, 322], "ζ = 1": [42, 42, 48, 48, 50, 50, 59, 59, 104, 104, 164, 164, 172, 172, 175, 175, 181, 181, 299, 299, 304, 304, 319, 319]}}, "density_of_states": {"bin_width_cm-1": 20, "percent_of_modes": [0, 3, 19, 12, 1, 2, 7, 6, 19, 6, 0, 0, 0, 0, 8, 16, 1]}, "mean_frequency_cm-1": 160, "mean_frequency_by_element_cm-1": {"In": 117, "Sb": 126, "P": 281}, "debye_temperature_of_the_mean_frequency_K": 308, "widest_gap_cm-1": 102, "branch_groups": [{"branches": 18, "range_cm-1": [0, 186], "kinetic_energy_percent": {"In": 63, "Sb": 33}}, {"branches": 6, "range_cm-1": [288, 327], "kinetic_energy_percent": {"P": 88, "In": 11}}], "zero_point_energy_meV_per_atom": 29.8, "vibrational_free_energy_meV_per_atom": {"50 K": 29, "100 K": 23, "200 K": 0, "298 K": -34, "600 K": -182, "1000 K": -436}, "vibrational_entropy_J_per_K_mol_atoms": {"50 K": 6.5, "100 K": 15.3, "200 K": 28.7, "298 K": 37.7, "600 K": 54.6, "1000 K": 67.2}, "isochoric_heat_capacity_J_per_K_mol_atoms": {"50 K": 9.4, "100 K": 16.3, "200 K": 21.7, "298 K": 23.4, "600 K": 24.5, "1000 K": 24.8}, "isochoric_specific_heat_at_298_K_J_per_g_K": 0.244, "mean_on_site_force_constant_N_per_m": {"In": 125, "Sb": 140, "P": 154}, "rms_displacement_along_one_axis_at_298_K_Å": {"In": 0.114, "Sb": 0.108, "P": 0.103}, "rms_displacement_along_one_axis_at_0_K_Å": {"In": 0.042, "Sb": 0.04, "P": 0.05}, "rms_displacement_by_axis_at_298_K_Å": {"In": {"c": 0.114, "perpendicular to c": 0.114}, "Sb": {"c": 0.111, "perpendicular to c": 0.106}, "P": {"c": 0.101, "perpendicular to c": 0.105}}}, "structure": {"cell": {"a": 6.208, "c": 12.323}, "sites": [["In", "8d", 0.2835, 0.25, 0.125], ["Sb", "4a", 0, 0, 0], ["P", "4b", 0, 0, 0.5]], "relaxed_in": "r²SCAN+rVV10", "starting_structure": "a calculated one from the Alexandria database"}, "ground_state": {"method": "r²SCAN+rVV10", "program": "dft", "energy_above_hull_meV_per_atom": 22, "magnetic_order": "none"}, "notes_on_the_results": {"notes": ["The zone's boundary is listed only where a wave doubles the cell. The softest mode there has 60% of its kinetic energy on In and 35% on Sb.", "The remaining notes are on the crystal's structure and ground state.", "In r²SCAN+rVV10, a gap as narrow as this crystal's is often half the real one, or less."]}, "run_times": {"this_property": ["r²SCAN+rVV10 single point (8 atoms, 256 k-points): 22 s on 4 vCPUs (AMD EPYC).", "r²SCAN+rVV10 single point, 30 runs: from 14 s (8 atoms, 256 k-points) to 36 s (16 atoms, 128 k-points) on 16 vCPUs, summing to 13 min.", "r²SCAN DFPT permittivity and Born charges with their ground state (8 atoms, 144 k-points, further k-points of its own for the field's response): 2.1 min on 4 vCPUs (AMD EPYC 9R45).", "phonopy, phonon spectrum and thermal properties from given force constants (8 atoms): 2 s on 4 vCPUs (Intel Xeon).", "phonopy, phonon density of states from given force constants (8 atoms): 1 s on 4 vCPUs (Intel Xeon).", "phonopy, phonon dispersion from given force constants (8 atoms): 1 s on 4 vCPUs (Intel Xeon).", "Together these used 3.6 vCPU-hours."]}}